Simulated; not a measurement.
{"formula": "Rb2NaPbF6", "space_group": "I4/m", "property": "relaxed structure and formation energy", "method": {"name": "r²SCAN", "program": "dft", "known_error": "On oxides and halides in our tests, it missed measured formation enthalpies by 0.07 eV per atom and volumes by 1% on average. Its competing phases and elements may have used any of our builds. Put on one zero, their energies agreed within 0.13 meV per atom in nine of ten, but about one magnetic run in fifty ended in another state."}, "notes": ["A learned potential took the relaxation's first steps, and DFT finished it. No distortion of lower symmetry was looked for, except any that an order of spins or orbitals brings, so the crystal may be unstable against one.", "The values with spin–orbit coupling rest on a further run, with no atom moved and the spins started along c. All the others leave it out. In our tests on four compounds of Pb, formation energies lay 0.12 eV per atom below measured enthalpies on average without the coupling, and 0.03 below with it.", "The hull is built from a list of measured and predicted phases of these elements, in the same method. Most of those were relaxed by a learned potential and then loosely by DFT, which in a few left the potential's cell as it was.", "Without spin–orbit coupling, which lowers free atoms of Tl, Pb, Bi and Po, the cohesive energy is too high.", "A label such as F1 counts that element's sites, in the structure's order.", "The formation energy is relative to bcc Rb, bcc Na, fcc Pb and F₂ molecules.", "Its gap is called direct or indirect in the zone of the magnetic cell, which is twice as large as the crystal's primitive cell and folds its bands.", "r²SCAN can choose the wrong magnetic order, or give one to a crystal that really has none."], "caution": "Some of these results are doubtful; see the notes after them.", "structure": {"cell": {"a": 6.266, "c": 9.022}, "sites": [["Rb", "4d", 0, 0.5, 0.25], ["Na", "2a", 0, 0, 0], ["Pb", "2b", 0, 0, 0.5], ["F", "4e", 0, 0, 0.252], ["F", "8h", 0.2101, 0.2928, 0]], "relaxed_in": "r²SCAN", "before_relaxation": {"source": "a calculated one from the Open Quantum Materials Database", "space_group": "I4/m", "cell": {"a": 6.133, "c": 8.899}, "sites": [["Rb", "4d", 0, 0.5, 0.25], ["Na", "2a", 0, 0, 0], ["Pb", "2b", 0, 0, 0.5], ["F", "4e", 0, 0, 0.2488], ["F", "8h", 0.2002, 0.2959, 0]]}}, "values": {"formation_energy_eV_per_atom": -2.704, "energy_above_hull_meV_per_atom": 41, "cohesive_energy_eV_per_atom": 3.77, "band_gap_eV": 0.4, "gap_is_direct": false, "least_direct_gap_eV": 0.65, "density_g_per_cm3": 4.83, "volume_Å3_per_atom": 17.71, "magnetic_order": "antiferromagnetic", "kind_of_order_is_decided_in_this_method": true, "net_moment_μB_per_formula_unit": 0.0, "formation_energy_with_spin_orbit_eV_per_atom": -2.671, "band_gap_with_spin_orbit_eV": 0.4, "dimensions_of_bonding": 3, "is_polar": false, "nearest_neighbours_Å": {"Pb–F": 2.23, "Na–F": 2.26, "Rb–F": 2.92}, "neighbours": {"Rb": "12 F (4 at 2.92, 4 at 3.13 and 4 at 3.43 Å) [RbF₁₂ cuboctahedron]", "Na": "6 F (4 at 2.26 and 2 at 2.27 Å) [NaF₆ octahedron]", "Pb": "6 F (4 at 2.23 and 2 at 2.24 Å) [PbF₆ octahedron]", "F1": "1 Pb at 2.24 Å, 1 Na at 2.27 Å and 4 Rb at 3.13 Å", "F2": "1 Pb at 2.23 Å, 1 Na at 2.26 Å and 4 Rb (2 at 2.92 and 2 at 3.43 Å)"}, "shortest_distances_of_other_pairs_Å": {"Rb–Na": 3.86, "Rb–Pb": 3.86}, "lowest_mixture_of_other_formulas": [{"formula": "Rb2PbF5", "space_group": "Pmc2_1", "share_of_atoms": 0.8, "formation_energy_eV_per_atom": -2.694, "structure_is_by_analogy": true}, {"formula": "NaF", "space_group": "Fm-3m", "share_of_atoms": 0.2, "formation_energy_eV_per_atom": -2.951, "structure_is_from": "the Materials Project"}], "energy_above_that_mixture_meV_per_atom": 41}, "notes_on_the_results": {"notes": ["Through its 6 F, Na shares corners with 6 Pb. Through its 6 F, Pb shares corners with 6 Na. That count leaves out Rb.", "Another structure of this formula, one from the Materials Project in space group Fm-3m, lies 3 meV per atom above the crystal, which counts as a tie, and has nearly the same volume.", "Spin–orbit coupling changes the gap by at most a third, and on average narrows the direct gaps by under a third of the least one, so the bands are taken not to be inverted by it.", "In r²SCAN, a gap as narrow as this crystal's is often half the real one, or less.", "By the formula's charges, its Pb has a partly filled s shell, so in the real crystal those ions may split into two valences, and have no moments. In our tests the lowest forms of BaBiO₃, SrBiO₃ and BiO₂ had two Bi sites and no moments."]}, "run_times": {"relaxation_and_ground_state": ["The learned potential PET-MAD, first guess at the structure, which DFT may not use (10 atoms): 19 s on 4 vCPUs (Intel Xeon).", "r²SCAN single point, 4 runs (10 atoms): from 8 s (144 k-points, light settings) to 18 s (6×6×6 k-mesh, spin-polarised, light settings) on 4 vCPUs (Intel Xeon), summing to 51 s.", "r²SCAN single point, 5 runs (spin-polarised): from 5 s (20 atoms, 72 k-points, light settings) to 23 s (20 atoms, 256 k-points) on 16 vCPUs (Intel Xeon), summing to 73 s.", "r²SCAN relaxation (10 atoms, 6×6×6 k-mesh, spin-polarised, 5 steps): 16 s on 16 vCPUs (Intel Xeon).", "r²SCAN single point with band energies, 3 runs (20 atoms, spin-polarised): from 8 s (36 k-points, bands at 10 k-points) to 26 s (256 k-points, bands at 51 k-points) on 16 vCPUs, summing to 43 s.", "r²SCAN+SOC single point with band energies, 2 runs (20 atoms, 36 k-points): 30 s (with a search for the band edges over many further k-points) and 31 s (bands at 10 k-points) on 16 vCPUs (Intel Xeon).", "Together these used 56 vCPU-minutes."]}}